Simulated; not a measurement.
{"material": "Pnma Co₂Si(001) on Fm-3m Pd(111)", "family": "joints between two conductors", "design": {"substrate": "Pd", "film": "Co2Si", "fit": 1}, "method": "One abrupt interface between two stoichiometric slabs in vacuum, at 0 K, with the film strained to the substrate. Indices are on the axes of each space group's standard setting. Each crystal was relaxed beforehand in r²SCAN+rVV10 in VASP. The learned potential PET-MAD ranked its faces and endings, and with D3 chose the arrangement, and but for magnetic metals and some other magnets set the film's thinning and inner displacements and each slab's far face, which DFT holds as they are. r²SCAN+rVV10 in our DFT code (PAW, 480 eV, dipole correction) relaxed up to 6 Å on each side of the interface, and the same atoms of each slab alone, for up to three pairs of endings. The values are those of the pair with the highest work of separation less the cost of its two cuts, which is the potential's less what the bare slabs gain in DFT.", "check_against_measurements": {"summary": "The works were compared with published values for 30 pairs. The 6 pairs of solid elements, whose values rest on estimated surface energies, were 0.27 J/m² off (root mean square), but the 24 of a metal on a carbide, nitride or boride, mostly measured as liquid drops and then raised by 28% (the median by which the solid metals' calculated surface energies exceed their liquids' measured surface tensions), were 1.3 J/m² too high on average, and their differences hardly beat predicting none (1.15 against 1.26 J/m²). The work functions of 41 faces, nearly all of elements, were 0.31 eV off, and 0.11 eV too low on average. Works between other compounds, and the distance, are unchecked. About a fifth of the library was added after this comparison: most of its magnets, ordered alloys and semimetals, every crystal of over 24 atoms, and those with Pr, Nd or a noble gas.", "properties": {"work of separation": {"bar": "missed, with an error in a change of 1.18 J/m², against a bar of 0.45 and 1.44 for predicting no change", "least_change_taken_as_resolved": "1.45 J/m²"}, "contact potential": {"bar": "missed, with an error in a change of 0.41 eV, against a bar of 0.30 and 0.82 for predicting no change", "least_change_taken_as_resolved": "0.45 eV"}}}, "warnings": ["Co₂Si is taken to have no magnetic order, and so has no spin here, whether or not r²SCAN would give it a moment.", "Nothing tests how far the two crystals would react in time, or whether this interface could be grown. Other faces, endings or oxygen contents can give very different values."], "substrate": {"formula": "Pd", "space_group": "Fm-3m", "lattice_lengths_A": [3.897, 3.897, 3.897], "face": "(111)", "cells_in_the_ending": 1, "outer_planes_before_relaxing": "Pd, Pd at 2.3 Å", "bare_work_function_eV": 5.33}, "film": {"formula": "Co2Si", "space_group": "Pnma", "lattice_lengths_A": [4.798, 3.659, 6.982], "face": "(001)", "cells_in_the_ending": 1, "outer_planes_before_relaxing": "CoSi, Co at 1.1 Å, Co at 1.5 Å, CoSi at 2.4 Å", "on_the_relaxed_bare_face": "each element's outermost atom lies at a depth of 0.0 Å for Co and 0.2 Å for Si", "note": "The lattice lengths are the unstrained crystal's, and the bare levels the strained film's.", "bare_work_function_eV": 4.8}, "fit": "3 cells of Co₂Si(001) on 8 of Pd(111), with [100] along [1-21], in 52.6 Å² and 120 atoms; the film is strained by +0.4% and −0.5% in the plane and +0.2% along its normal", "values": {"work_of_separation_J_per_m2": 4.23, "shortest_distance_across_A": 2.36, "contact_potential_eV": -0.53}, "standard_errors": {}, "definitions": {"work_of_separation_J_per_m2": "The energy to part the interface into two relaxed slabs, with the film still strained.", "shortest_distance_across_A": "The shortest distance between an atom of the substrate and one of the film.", "contact_potential_eV": "The film's work function less the substrate's, on the bare faces that join."}, "search": ["the learned potential PET-MAD, with D3's dispersion, relaxed 32 placings, and has a work of separation of 4.53 J/m² for this one", "Co₂Si ends, before relaxing and in one cell of its face, in CoSi, Co at 1.1 Å, Co at 1.5 Å, CoSi at 2.4 Å"], "other_endings": [], "bonding": "shortest distance across 2.36 Å (Si–Pd, the film's atom first); contacts within 1.17 times their covalent radii and 0.7 Å of both atoms' shortest: Si–Pd 17.1 per nm² at 2.36–2.69 Å, Co–Pd 26.6 per nm² at 2.40–3.06 Å", "structure": {"cell_A": [[0.0, 4.773, 0.0], [-11.023, 0.0, 0.0], [0.0, 0.0, 40.32]], "symbols": "Pd Pd Pd Pd Pd Pd Pd Pd Pd Pd Pd Pd Pd Pd Pd Pd Pd Pd Pd Pd Pd Pd Pd Pd Pd Pd Pd Pd Pd Pd Pd Pd Pd Pd Pd Pd Pd Pd Pd Pd Pd Pd Pd Pd Pd Pd Pd Pd Co Si Co Co Si Co Co Si Co Co Si Co Co Si Co Co Si Co Co Si Co Co Si Co Co Si Co Co Si Co Co Si Co Co Si Co Co Si Co Co Si Co Co Si Co Co Si Co Co Si Co Co Si Co Co Si Co Co Si Co Co Si Co Co Si Co Co Si Co Co Si Co", "substrate_atoms": 48, "positions_from_the_learned_potential_A": [[-6.89, 0.8, 7.31], [-8.27, 1.59, 9.56], [-9.65, 2.39, 11.79], [-6.89, 0.78, 14.02], [-8.29, 1.58, 16.26], [-8.31, 4.74, 18.49], [-8.26, 3.18, 7.31], [-9.64, 3.97, 9.56], [-11.02, 4.77, 11.79], [-8.26, 3.18, 14.02], [-9.63, 3.94, 16.24], [-9.6, 2.36, 18.7], [-4.13, 0.8, 7.31], [-5.51, 1.59, 9.56], [-6.89, 2.39, 11.79], [-4.13, 0.79, 14.02], [-5.51, 1.54, 16.24], [-5.52, 4.67, 18.94], [-5.51, 3.18, 7.31], [-6.89, 3.97, 9.56], [-8.27, 4.77, 11.79], [-5.51, 3.18, 14.03], [-6.87, 3.97, 16.29], [-6.85, 2.28, 18.44], [-1.38, 0.8, 7.31], [-2.75, 1.59, 9.56], [-4.13, 2.39, 11.79], [-1.38, 0.8, 14.02], [-2.73, 1.58, 16.26], [-2.71, 4.74, 18.49], [-2.75, 3.18, 7.31], [-4.13, 3.97, 9.56], [-5.51, 4.77, 11.79], [-2.77, 3.18, 14.02], [-4.16, 3.97, 16.29], [-4.18, 2.27, 18.44], [-9.64, 0.8, 7.31], [-11.02, 1.59, 9.56], [-1.38, 2.39, 11.79], [-9.65, 0.8, 14.02], [-11.02, 1.61, 16.28], [-0.0, 0.0, 18.38], [-11.02, 3.18, 7.31], [-1.38, 3.97, 9.56], [-2.76, 4.77, 11.79], [-0.0, 3.18, 14.01], [-1.39, 3.94, 16.24], [-1.42, 2.36, 18.69], [-5.52, 0.74, 33.01], [-5.52, 3.19, 32.86], [-7.36, 1.95, 32.1], [-7.36, 4.3, 31.75], [-5.52, 0.63, 30.83], [-5.52, 2.95, 30.57], [-7.36, 1.32, 29.73], [-7.36, 3.6, 29.45], [-5.52, 4.69, 28.63], [-5.52, 2.3, 28.2], [-7.36, 1.18, 27.43], [-7.36, 3.69, 27.15], [-5.52, 0.56, 26.24], [-5.52, 3.07, 25.95], [-7.35, 1.95, 25.18], [-7.35, 4.34, 24.76], [-5.52, 0.66, 23.93], [-5.52, 2.92, 23.65], [-7.35, 1.31, 22.75], [-7.36, 3.63, 22.61], [-5.52, 4.68, 21.65], [-5.51, 2.29, 21.22], [-7.39, 1.07, 20.44], [-7.4, 3.54, 20.42], [-9.19, 0.74, 33.01], [-9.2, 3.19, 32.86], [-0.01, 1.95, 32.1], [-0.01, 4.3, 31.75], [-9.19, 0.63, 30.83], [-9.19, 2.95, 30.57], [-0.01, 1.32, 29.73], [-0.01, 3.6, 29.45], [-9.19, 4.69, 28.63], [-9.19, 2.3, 28.2], [-0.01, 1.18, 27.43], [-0.01, 3.69, 27.15], [-9.19, 0.56, 26.24], [-9.19, 3.07, 25.95], [-0.01, 1.95, 25.18], [-0.01, 4.35, 24.77], [-9.19, 0.66, 23.93], [-9.19, 2.92, 23.67], [-0.01, 1.31, 22.78], [-0.01, 3.64, 22.62], [-9.2, 4.71, 21.67], [-9.21, 2.31, 21.31], [-0.01, 1.11, 20.46], [-0.01, 3.53, 20.43], [-1.85, 0.74, 33.01], [-1.85, 3.19, 32.86], [-3.68, 1.95, 32.1], [-3.68, 4.3, 31.75], [-1.85, 0.63, 30.83], [-1.85, 2.95, 30.57], [-3.68, 1.32, 29.73], [-3.68, 3.6, 29.45], [-1.84, 4.69, 28.63], [-1.85, 2.3, 28.2], [-3.68, 1.18, 27.43], [-3.68, 3.69, 27.15], [-1.84, 0.56, 26.24], [-1.84, 3.07, 25.95], [-3.69, 1.95, 25.18], [-3.68, 4.34, 24.76], [-1.85, 0.65, 23.93], [-1.85, 2.92, 23.67], [-3.69, 1.31, 22.76], [-3.68, 3.62, 22.61], [-1.84, 4.71, 21.67], [-1.83, 2.31, 21.31], [-3.65, 1.08, 20.45], [-3.64, 3.54, 20.42]], "relaxed_positions_A": [[-6.89, 0.8, 7.31], [-8.27, 1.59, 9.56], [-9.65, 2.39, 11.79], [-6.89, 0.8, 14.02], [-8.29, 1.6, 16.27], [-8.3, 4.75, 18.49], [-8.26, 3.18, 7.31], [-9.64, 3.97, 9.56], [-11.02, 4.77, 11.79], [-8.26, 3.19, 14.02], [-9.64, 3.98, 16.24], [-9.61, 2.38, 18.72], [-4.13, 0.8, 7.31], [-5.51, 1.59, 9.56], [-6.89, 2.39, 11.79], [-4.13, 0.8, 14.02], [-5.51, 1.56, 16.25], [-5.51, 4.68, 18.95], [-5.51, 3.18, 7.31], [-6.89, 3.97, 9.56], [-8.27, 4.77, 11.79], [-5.51, 3.19, 14.04], [-6.87, 3.99, 16.29], [-6.85, 2.29, 18.45], [-1.38, 0.8, 7.31], [-2.75, 1.59, 9.56], [-4.13, 2.39, 11.79], [-1.37, 0.8, 14.02], [-2.73, 1.6, 16.27], [-2.72, 4.75, 18.49], [-2.75, 3.18, 7.31], [-4.13, 3.97, 9.56], [-5.51, 4.77, 11.79], [-2.77, 3.19, 14.02], [-4.16, 3.99, 16.3], [-4.17, 2.28, 18.45], [-9.64, 0.8, 7.31], [-11.02, 1.59, 9.56], [-1.38, 2.39, 11.79], [-9.65, 0.8, 14.02], [-11.02, 1.64, 16.29], [-0.0, 0.04, 18.41], [-11.02, 3.18, 7.31], [-1.38, 3.97, 9.56], [-2.76, 4.77, 11.79], [-0.0, 3.18, 14.01], [-1.39, 3.98, 16.24], [-1.42, 2.38, 18.72], [-5.52, 0.72, 33.09], [-5.52, 3.18, 32.94], [-7.36, 1.93, 32.18], [-7.36, 4.29, 31.82], [-5.52, 0.61, 30.9], [-5.52, 2.93, 30.64], [-7.36, 1.3, 29.81], [-7.36, 3.58, 29.52], [-5.52, 4.68, 28.7], [-5.52, 2.29, 28.27], [-7.36, 1.17, 27.51], [-7.36, 3.68, 27.22], [-5.52, 0.55, 26.32], [-5.52, 3.06, 26.03], [-7.35, 1.91, 25.24], [-7.35, 4.31, 24.82], [-5.52, 0.64, 23.99], [-5.52, 2.91, 23.72], [-7.35, 1.3, 22.81], [-7.36, 3.61, 22.64], [-5.52, 4.7, 21.69], [-5.52, 2.3, 21.31], [-7.38, 1.09, 20.48], [-7.38, 3.56, 20.43], [-9.19, 0.72, 33.09], [-9.2, 3.18, 32.94], [-0.01, 1.93, 32.18], [-0.01, 4.29, 31.82], [-9.19, 0.61, 30.9], [-9.19, 2.93, 30.64], [-0.01, 1.3, 29.81], [-0.01, 3.58, 29.52], [-9.19, 4.68, 28.7], [-9.19, 2.29, 28.27], [-0.01, 1.17, 27.51], [-0.01, 3.68, 27.22], [-9.19, 0.55, 26.32], [-9.19, 3.06, 26.03], [-0.01, 1.92, 25.25], [-0.01, 4.31, 24.83], [-9.19, 0.65, 23.99], [-9.19, 2.91, 23.74], [-0.01, 1.3, 22.83], [-0.01, 3.63, 22.65], [-9.2, 4.73, 21.7], [-9.2, 2.32, 21.36], [-0.01, 1.13, 20.5], [-0.01, 3.55, 20.45], [-1.84, 0.72, 33.09], [-1.85, 3.18, 32.94], [-3.68, 1.93, 32.18], [-3.68, 4.29, 31.82], [-1.85, 0.61, 30.9], [-1.84, 2.93, 30.64], [-3.68, 1.3, 29.81], [-3.68, 3.58, 29.52], [-1.84, 4.68, 28.7], [-1.84, 2.29, 28.27], [-3.68, 1.17, 27.51], [-3.68, 3.68, 27.22], [-1.84, 0.55, 26.32], [-1.84, 3.06, 26.03], [-3.68, 1.91, 25.24], [-3.68, 4.31, 24.82], [-1.85, 0.65, 23.99], [-1.84, 2.91, 23.74], [-3.69, 1.3, 22.81], [-3.68, 3.61, 22.64], [-1.84, 4.73, 21.7], [-1.84, 2.32, 21.36], [-3.65, 1.09, 20.48], [-3.66, 3.56, 20.44]], "largest_force_eV_per_A": 0.013}, "notes_on_the_results": {"warnings": ["Co₂Si relaxed to a volume 6% under that of the measured structure from which it started."]}, "run_times": ["structure search with the learned potential PET-MAD and D3 (120 atoms): 141 s on 16 vCPUs (AMD EPYC).", "r²SCAN+rVV10 relaxation of a slab in our DFT code, 3 runs (48 to 120 atoms): 29 to 478 s each on 16 vCPUs (AMD EPYC).", "r²SCAN+rVV10 single point of a slab in our DFT code, 3 runs (48 to 120 atoms): 85 to 641 s each on 16 vCPUs (AMD EPYC)."]}